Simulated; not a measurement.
{"formula": "Cs2PoBr4Cl2", "space_group": "I4/mmm", "property": "effective masses", "method": {"name": "r²SCAN+rVV10 without spin–orbit coupling or phonons, as the bare bands' conductivity masses, averaged over each edge's carriers at 300 K", "program": "The DFT code and BoltzTraP2 26.3.1", "known_error": "Without spin–orbit coupling, masses in compounds of Tl, Pb, Bi, Po or At can be far off, and in our tests on two lead chalcogenides were about four times the measured ones or more."}, "notes": ["A carrier's mass is the harmonic mean over directions.", "The distance to the next band is the least at one k-point, among the states within 0.1 eV of the edge.", "Spin–orbit coupling on its heavy atoms can change the masses markedly.", "Coordinates of k are in the reciprocal axes of the conventional cell.", "The remaining notes are on the crystal's structure and ground state.", "Nearly all the compounds of Po from which the hull is built are copies of like elements' compounds, so a missing competing phase is likelier than usual.", "Without spin–orbit coupling, the gap in r²SCAN+rVV10 of a compound of Pb, Bi or Po can be far wider than the real one, as it is in PbTe and Bi₂Te₃.", "With spin–orbit coupling a gap in r²SCAN+rVV10 is usually too narrow, so it needn't be nearer the real one than the gap without."], "caution": "Some of these results are doubtful; see the notes after them.", "values": {"electron_mass_mₑ": 0.51, "electron_masses_by_direction_mₑ": {"in the ab plane": 0.43, "along c": 0.75}, "electron_density_of_states_mass_mₑ": 1.3, "effective_density_of_conduction_states_at_300_K_per_cm3": 3.8e+19, "conduction_bottom_at": "zone-boundary point k = (0.5, 0, 0.5)", "distance_to_the_next_conduction_band_eV": 0.92, "hole_mass_mₑ": 1.7, "hole_masses_by_direction_mₑ": {"in the ab plane": 1.1, "along c": 31}, "hole_density_of_states_mass_mₑ": 3.8, "effective_density_of_valence_states_at_300_K_per_cm3": 1.9e+20, "valence_top_at": "zone-boundary point k = (0.5, 0.5, 0.5)", "distance_to_the_next_valence_band_eV": 0.42}, "structure": {"cell": {"a": 7.653, "c": 10.761}, "sites": [["Cs", "4d", 0, 0.5, 0.25], ["Po", "2a", 0, 0, 0], ["Br", "8h", 0.2554, 0.2554, 0], ["Cl", "4e", 0, 0, 0.2429]], "relaxed_in": "r²SCAN+rVV10", "starting_structure": "a guess, made by putting other elements into another crystal's structure, with its cell estimated from like compounds, by learned potentials and a fit to DFT's volumes"}, "ground_state": {"method": "r²SCAN+rVV10", "program": "dft", "energy_above_hull_meV_per_atom": 4, "magnetic_order": "none"}, "notes_on_the_results": {"notes": ["With spin–orbit coupling the conduction bottom is at Γ, so the electrons' masses may differ from these."]}, "run_times": {"this_property": ["r²SCAN+rVV10 single point with band energies (9 atoms, 3×3×3 k-mesh, bands at 27 k-points): 22 s on 4 vCPUs (Intel Xeon).", "r²SCAN+rVV10 single point with band energies, 5 runs (9 atoms, 3×3×3 k-mesh): from 13 s (bands at 110 k-points) to 46 s (bands at 320 k-points) on 16 vCPUs (Intel Xeon), summing to 2.0 min.", "BoltzTraP2, band interpolation and Boltzmann transport (9 atoms, 5 bands, 511 irreducible k-points): 10 s on 4 vCPUs (AMD EPYC).", "Together these used 34 vCPU-minutes."]}}